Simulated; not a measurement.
{"formula": "K2LiBP2O8", "space_group": "P2_1/c", "property": "effective masses", "method": {"name": "r²SCAN without spin–orbit coupling or phonons, as the bare bands' conductivity masses, averaged over each edge's carriers at 300 K", "program": "The DFT code and BoltzTraP2 26.3.1", "known_error": "We have no test on bands as narrow as its holes', whose masses depend strongly on the functional, and whose real carriers often hop as small polarons, while in our tests the electrons' masses of 12 semiconductors were 8% off HSE06's."}, "notes": ["A carrier's mass is the harmonic mean over directions.", "The distance to the next band is the least at one k-point, among the states within 0.1 eV of the edge.", "Coordinates of k are in the reciprocal axes of the conventional cell.", "The remaining notes are on the crystal's structure and ground state.", "The gap in r²SCAN is typically 20 to 30% too narrow, by our tests."], "values": {"electron_mass_mₑ": 0.56, "electron_masses_by_direction_mₑ": {"at 2° from the normal to the bc plane": 0.54, "along b": 0.57, "at 2° from c": 0.58}, "electron_density_of_states_mass_mₑ": 0.55, "effective_density_of_conduction_states_at_300_K_per_cm3": 1e+19, "conduction_bottom_at": "Γ", "distance_to_the_next_conduction_band_eV": 1.42, "hole_mass_mₑ": 14, "hole_masses_by_direction_mₑ": {"at 2° from the normal to the ab plane": 9.1, "along b": 14, "at 2° from a": 36}, "hole_density_of_states_mass_mₑ": 14, "effective_density_of_valence_states_at_300_K_per_cm3": 1.3e+21, "valence_top_at": "near k = (0.15, 0, −0.38)", "distance_to_the_next_valence_band_eV": 0.0}, "structure": {"cell": {"a": 8.344, "b": 8.8, "c": 12.331, "beta": 127.24}, "sites": [["K", "4e", 0.062, 0.2231, 0.0879], ["K", "4e", 0.2745, 0.7245, 0.3213], ["Li", "4e", 0.1912, 0.0834, 0.8811], ["B", "4e", 0.4656, 0.5864, 0.1249], ["P", "4e", 0.2074, 0.077, 0.3914], ["P", "4e", 0.4714, 0.6057, 0.6713], ["O", "4e", 0.0647, 0.0069, 0.2525], ["O", "4e", 0.1275, 0.2177, 0.4135], ["O", "4e", 0.2618, 0.5499, 0], ["O", "4e", 0.2956, 0.5569, 0.53], ["O", "4e", 0.3234, 0.0714, 0.7904], ["O", "4e", 0.41, 0.1259, 0.4187], ["O", "4e", 0.4459, 0.5404, 0.7794], ["O", "4e", 0.4498, 0.7187, 0.1905]], "relaxed_in": "r²SCAN", "starting_structure": "a calculated one from the Materials Project"}, "ground_state": {"method": "r²SCAN", "program": "dft", "energy_above_hull_meV_per_atom": 0, "magnetic_order": "none"}, "run_times": {"this_property": ["r²SCAN single point with band energies, 5 runs (56 atoms, 18 k-points): from 15 s (bands at 28 k-points) to 1.9 min (bands at 320 k-points) on 16 vCPUs, summing to 6.0 min.", "BoltzTraP2, band interpolation and Boltzmann transport (56 atoms, 14 bands, 442 irreducible k-points): 6 s on 4 vCPUs (Intel Xeon).", "Together these used 97 vCPU-minutes."]}}